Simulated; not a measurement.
{"formula": "ZrRh3", "space_group": "Pm-3m", "property": "the elastic constants, and the bulk, shear and Young's moduli", "method": {"name": "small strains, starting from the crystal as relaxed in LDA", "program": "our DFT code", "run_in": "LDA", "as_run": ["Our DFT code strained the relaxed crystal, in LDA."], "in_general": "The cell is strained slightly along each independent direction, its atoms are relaxed, and the elastic constants are read from the stresses, in the ground state's own method and magnetic order. The moduli are Hill's means for a dense polycrystal at 0 K. They say how a perfect crystal gives at first, and nothing of when it yields or breaks. Our DFT code, VASP or ABINIT gives the forces and stresses, and our own scripts fit the constants to them. Outside our DFT code they also relax the atoms, and they correct VASP's stress for its cutoff."}, "notes": ["Our DFT code strained the relaxed crystal, in LDA."], "values": {"bulk_modulus_in_GPa": 256, "shear_modulus_in_GPa": 132, "Young's_modulus_in_GPa": 338}, "structure": {"cell": {"a": 3.876}, "sites": [["Zr", "1a", 0, 0, 0], ["Rh", "3c", 0, 0.5, 0.5]], "relaxed_in": "LDA", "starting_structure": "a measured one from the Crystallography Open Database"}, "notes_on_the_results": {"notes": ["Elastic constants in GPa (atoms relaxed under strains of about 2%): C₁₁ = 378, C₁₂ = 195, C₄₄ = 168.", "A polycrystal, by Hill's mean: bulk modulus 256 GPa, shear modulus 132 GPa, Young's modulus 338 GPa, Poisson's ratio 0.28."]}, "run_times": {"this_calculation": ["Our DFT code, LDA relaxation in a fixed cell for the elastic constants, 2 runs (4 atoms, 19×19×19 k-mesh, 1 step): 7 to 10 s each on 16 vCPUs."]}}